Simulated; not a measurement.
{"formula": "CsTl2NbSe4", "space_group": "I222", "property": "band gap", "method": {"name": "HSE06, without phonons or spin–orbit coupling, but for the values that name the coupling", "program": "dft", "known_error": "In our tests on 27 semiconductors to which it gave under 1 eV, HSE06 missed the measured gap by 0.2 eV on average."}, "notes": ["The change that spin–orbit coupling makes to the gap is from HSE06 made self-consistent with it.", "In our tests on 16 gaps under 4 eV, HSE06 with the coupling was 0.2 eV narrower than measured on average, and it can be 1 eV narrower in an ionic crystal.", "Coordinates of k are in the reciprocal axes of the conventional cell."], "structure": {"cell": {"a": 7.429, "b": 8.38, "c": 8.98}, "sites": [["Cs", "2a", 0, 0, 0], ["Tl", "4j", 0, 0.5, 0.3049], ["Nb", "2c", 0, 0, 0.5], ["Se", "8k", 0.1931, 0.1692, 0.6464]], "relaxed_in": "r²SCAN+rVV10", "starting_structure": "a calculated one from the Alexandria database"}, "values": {"band_gap_eV": 0.29, "gap_type": "indirect", "valence_top_at": "Γ", "conduction_bottom_at": "zone-boundary point k = (0, 0, 1)", "least_direct_gap_eV": 0.73, "least_direct_gap_at": "Γ", "band_gap_with_spin_orbit_eV": 0.21, "least_direct_gap_with_spin_orbit_eV": 0.63}, "ground_state": {"method": "r²SCAN+rVV10", "program": "dft", "energy_above_hull_meV_per_atom": 70, "band_gap_eV": 0.06, "band_gap_with_spin_orbit_eV": 0.0, "magnetic_order": "none"}, "run_times": {"this_property": ["HSE06 single point, 4 runs (8 atoms): from 10 s to 30 s (both of those: 4×4×4 k-mesh) on 16 vCPUs, summing to 73 s.", "HSE06 single point with band energies, 5 runs (8 atoms): from 21 s (3×3×3 k-mesh, bands at 3 k-points) to 55 s (45 k-points, bands at 3 k-points) on 16 vCPUs (Intel Xeon), summing to 3.1 min.", "HSE06+SOC single point with band energies, 2 runs (8 atoms, 45 k-points): 2.6 min (bands at 1 k-point) and 4.4 min (bands at 4 k-points) on 32 vCPUs (Intel Xeon).", "Together these used 4.9 vCPU-hours."]}}